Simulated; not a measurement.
{"series": "Binding of CH₂N₅⁻, to give Ag(I) with n × 5-aminotetrazolate, at a net charge of +1 − n", "what_changes": "the number of ligands, n", "about": "These values are gathered from the members' own records, and the series may have further members that aren't given here. A pair of members is compared in the methods that have both. The methods disagree on it if two put it in opposite orders, each by more than any stated margin, and it's otherwise too close to tell if one is within that margin. Signs are counted likewise. A percentage is null where the mean size is within the margin. Agreement between methods doesn't show that they're right.", "quantities": [{"quantity": "log₁₀ K of binding, with 12 outer waters", "methods_and_checks": ["Single points in def2-TZVPD and SMD water, with any CCSD(T) in a local approximation (DLPNO) and near its basis limit, on B3LYP-D4's structures and vibrations of the lowest forms that a learned potential proposed, at 25 °C. Any CCSD(T) has ωB97M-V's outer waters. All methods share their arrangements, which scatter by about 6 kJ/mol a solute, so small differences between members may be chance. Against 553 binding constants that were measured, or follow from measured constants, ωB97M-V's values with 12 outer waters were 2.5 powers of ten off on average (50% of their mean size), with a mean error of +1.8. The other methods' average misses were: PBE0-D3(BJ) 3.3, r²SCAN-D4 2.9, CCSD(T) 2.5 (on 131). Between like-charged cases that differ only in the ion or the ligand, the 2741 changes were off by 67% of their measured mean size, and 92% of the 1754 of a power of ten or more had the right sign. Within one oxidation state, the 2708 changes were off by 67% of their measured mean size, and 92% of the 1736 of a power of ten or more had the right sign. The check of ωB97M-V, whose marks were 2 powers of ten, 50% and 85%, was missed."], "members": [{"member": "n = 1", "note": "[Ag(H₂O)₄]⁺ + CH₂N₅⁻ ⇌ [Ag(CH₂N₅)(H₂O)] + 3 H₂O. Its record lists a doubt.", "ωB97M-V": 1.9, "PBE0-D3(BJ)": 4.3, "r²SCAN-D4": 3.3}, {"member": "n = 2", "note": "[Ag(CH₂N₅)(H₂O)] + CH₂N₅⁻ ⇌ [Ag(CH₂N₅)₂]⁻ + H₂O.", "ωB97M-V": 5.1, "PBE0-D3(BJ)": 4.5, "r²SCAN-D4": 5.3, "CCSD(T)": 5.7}], "agreement": {"margin": 0.5, "all methods": {"on_each_member's_sign": {"agree": 2, "disagree": 0}, "on_each_pair's_order": {"agree": 0, "disagree": 0, "too_close_to_tell": 1}}, "PBE0-D3(BJ) against ωB97M-V": {"on_each_member's_sign": {"agree": 2, "disagree": 0}, "on_each_pair's_order": {"agree": 0, "disagree": 0, "too_close_to_tell": 1}, "mean_difference": 0.9, "mean_absolute_difference_as_percent_of_the_mean_size": 42.9, "mean_absolute_difference_in_changes_between_members_as_percent_of_their_mean_size": 93.7}, "r²SCAN-D4 against ωB97M-V": {"on_each_member's_sign": {"agree": 2, "disagree": 0}, "on_each_pair's_order": {"agree": 1, "disagree": 0}, "mean_difference": 0.8, "mean_absolute_difference_as_percent_of_the_mean_size": 22.9, "mean_absolute_difference_in_changes_between_members_as_percent_of_their_mean_size": 37.5}}}, {"quantity": "log₁₀ K of binding, with no outer waters", "methods_and_checks": ["Single points in def2-TZVPD and SMD water, with any CCSD(T) in a local approximation (DLPNO) and near its basis limit, on B3LYP-D4's structures and vibrations of the lowest forms that a learned potential proposed, at 25 °C. Each species' form was chosen by ωB97M-V, allowing for outer waters, and so needn't be its lowest without them, or in another method. Against 553 binding constants that were measured, or follow from measured constants, ωB97M-V's values with no outer waters were 9.3 powers of ten off on average (185% of their mean size), with a mean error of +9.3. The other methods' average misses were: PBE0-D3(BJ) 10.0, r²SCAN-D4 10.1, LC-ωPBE-D3(BJ) 10.4, CCSD(T) 9.1 (on 188). Between like-charged cases that differ only in the ion or the ligand, the 2741 changes were off by 121% of their measured mean size, and 93% of the 1754 of a power of ten or more had the right sign. Within one oxidation state, the 2708 changes were off by 120% of their measured mean size, and 93% of the 1736 of a power of ten or more had the right sign. The check of ωB97M-V, whose marks were 2 powers of ten, 50% and 85%, was missed."]}, {"quantity": "the product's shortest bond from the centre to that ligand, in Å", "methods_and_checks": ["B3LYP-D4 in C-PCM water, with no outer waters. Each species' form was chosen by ωB97M-V, allowing for outer waters, and so needn't be its lowest without them, or in another method."], "members": [{"member": "n = 1", "note": "In [Ag(CH₂N₅)(H₂O)].", "B3LYP-D4": 2.086}, {"member": "n = 2", "note": "In [Ag(CH₂N₅)₂]⁻.", "B3LYP-D4": 2.084}]}]}